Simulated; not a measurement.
{"formula": "TlAg2PO4", "space_group": "I222", "property": "relaxed structure and formation energy", "method": {"name": "r²SCAN", "program": "our DFT code", "known_error": "On oxides and halides in our tests, it missed measured formation enthalpies by 0.07 eV per atom and volumes by 1% on average. Its competing phases and elements may have used any of our builds. Put on one zero, their energies agreed within 0.13 meV per atom in nine of ten, but about one magnetic run in fifty ended in another state."}, "notes": ["A learned potential took the relaxation's first steps, and DFT finished it. No distortion of lower symmetry was looked for, except any that an order of spins or orbitals brings, so the crystal may be unstable against one.", "The values with spin–orbit coupling rest on a further run, with no atom moved. All the others leave it out. In our tests on six compounds, our DFT code and VASP differed by 0.01 eV per atom on average in the coupling's effect on the formation energy.", "The hull is built from a list of measured and predicted phases of these elements, in the same method. Most of those were relaxed by a learned potential and then loosely by DFT, which in a few left the potential's cell as it was.", "In our tests the cohesive energies of 22 transition metals missed by 0.4 eV per atom on average, and a compound carries its elements' errors in proportion.", "Without spin–orbit coupling, which lowers free atoms of Tl, Pb, Bi and Po, the cohesive energy is too high.", "The formation energy is relative to hcp Tl, fcc Ag, black P (measured enthalpies usually start from red P or else from white P, which lies higher) and O₂ molecules.", "r²SCAN puts Cu's and Ag's filled d levels too high, so such a compound's gap is typically 0.8 to 1.5 eV too narrow, and can close."], "values": {"formation_energy_eV_per_atom": -1.385, "energy_above_hull_meV_per_atom": 0, "cohesive_energy_eV_per_atom": 4.21, "band_gap_eV": 1.82, "gap_is_direct": false, "least_direct_gap_eV": 1.99, "density_g_per_cm3": 7.22, "volume_Å3_per_atom": 14.81, "magnetic_order": "none", "formation_energy_with_spin_orbit_eV_per_atom": -1.362, "band_gap_with_spin_orbit_eV": 1.72, "least_direct_gap_with_spin_orbit_eV": 1.9, "dimensions_of_bonding": 3, "is_polar": false, "nearest_neighbours_Å": {"P–O": 1.55, "Ag–O": 2.33, "Tl–O": 2.92}, "neighbours": {"Tl": "8 O (4 at 2.92 and 4 at 3.01 Å) and 4 Ag at 3.19 Å", "Ag": "4 O (2 at 2.33 and 2 at 2.40 Å), 1 Ag at 3.11 Å and 2 Tl at 3.19 Å [AgO₄, with angles of 97, 100, 121 and 147°]", "P": "4 O at 1.55 Å", "O": "1 P at 1.55 Å, 2 Ag at 2.33 and 2.40 Å and 2 Tl at 2.92 and 3.01 Å"}, "lowest_mixture_of_other_formulas": [{"formula": "Ag3PO4", "space_group": "C2/c", "share_of_atoms": 0.667, "formation_energy_eV_per_atom": -1.234, "structure_is_by_analogy": true}, {"formula": "Tl3PO4", "space_group": "P6_3", "share_of_atoms": 0.333, "formation_energy_eV_per_atom": -1.68, "structure_is_from": "the Materials Project"}], "energy_above_that_mixture_meV_per_atom": -2}, "structure": {"cell": {"a": 5.569, "b": 5.88, "c": 7.238}, "sites": [["Tl", "2a", 0, 0, 0], ["Ag", "4j", 0, 0.5, 0.285], ["P", "2c", 0, 0, 0.5], ["O", "8k", 0.1612, 0.1532, 0.3772]], "relaxed_in": "r²SCAN", "before_relaxation": {"source": "a calculated one from the Alexandria database", "space_group": "I222", "cell": {"a": 5.634, "b": 5.94, "c": 7.424}, "sites": [["Tl", "2a", 0, 0, 0], ["Ag", "4j", 0, 0.5, 0.2882], ["P", "2c", 0, 0, 0.5], ["O", "8k", 0.1612, 0.153, 0.3789]]}}, "notes_on_the_results": {"notes": ["Through its 8 O, Tl shares edges with 8 Ag and 2 P, and corners with 8 Tl and 4 P. Through its 4 O, Ag shares edges with 4 Tl, and corners with 4 Ag (Ag–O–Ag 120°) and 4 P. Through its 4 O, P shares edges with 2 Tl, and corners with 4 Tl and 8 Ag.", "The Ag₃PO₄ in the mixture lies 12 meV per atom below a measured form, which is in space group P-43n (COD 1007043).", "Another structure of this formula, one from our own calculations in space group I-42m, lies 2 meV per atom above the crystal, which counts as a tie, and has nearly the same volume.", "The relaxed crystal is itself among the listed phases, one from Alexandria.", "No moments survive from a start with parallel spins.", "The band gap is indirect, from the zone-boundary point k = (0, 0, 1) to the zone-boundary point k = (0.5, 0, 0.5). The least direct gap lies at the zone-boundary point k = (0.5, 0, 0.5). Here k is in the reciprocal axes of the conventional cell."]}, "run_times": {"relaxation_and_ground_state": ["The learned potential PET-MAD, first guess at the structure, which DFT may not use (8 atoms): 10 s on 4 vCPUs (Intel Xeon).", "Our DFT code, r²SCAN single point, 3 runs (8 atoms): from 11 s (96 k-points, spin-polarised) to 12 s (4×4×4 k-mesh) on 4 vCPUs (Intel Xeon), summing to 35 s.", "Our DFT code, r²SCAN relaxation (8 atoms, 96 k-points, 6 steps): 9 s on 4 vCPUs (AMD EPYC).", "Our DFT code, r²SCAN single point with band energies, 3 runs (8 atoms, 72 k-points): from 4 s (bands at 19 k-points) to 7 s (bands at 109 k-points) on 4 vCPUs (AMD EPYC), summing to 15 s.", "Our DFT code, r²SCAN+SOC single point with band energies (8 atoms, 4×4×4 k-mesh, bands at 10 k-points): 33 s on 4 vCPUs (Intel Xeon).", "Together these used 6.8 vCPU-minutes."]}}